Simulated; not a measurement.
{"formula": "Sr2NBr", "space_group": "R-3m", "property": "surface energy and band edges", "of": {"face": "(1 0 -1 1)", "termination": "half a plane of Br, with Sr at 0.77 Å beneath it as cut"}, "method": {"name": "r²SCAN on a slab, with HSE06 for the band edges that are marked so", "program": "dft", "known_error": "In our tests on ten faces, ionisation energies were on average 0.4 eV off in HSE06 and 0.8 in r²SCAN, and up to 1.1 and 1.7 too low (MgO), and seven faces' affinities 0.3 and 0.4 eV off on average, and up to 0.9 and 1.2; the surface energy is untested."}, "notes": ["The band edges are the crystal's own, and leave out the face's states in the gap.", "The cut leaves half of one plane on each side, and a face that ends in a whole plane can have very different values.", "The cut breaks 10.3 Sr–Br (3.26 Å) and 6.9 Sr–N (2.63 Å) bonds per nm², for the two new faces together.", "The slab is bare and stoichiometric. A learned potential (PET-OMat) chose its cut and starting positions, from which r²SCAN relaxed it, with its middle held. A reconstruction may have been missed.", "The remaining notes are on the crystal's structure and ground state.", "The gap in r²SCAN is typically 20 to 30% too narrow, by our tests."], "structure": {"cell": {"a": 3.932, "c": 21.985}, "sites": [["Sr", "6c", 0, 0, 0.2728], ["N", "3a", 0, 0, 0], ["Br", "3b", 0, 0, 0.5]], "relaxed_in": "r²SCAN", "starting_structure": "a measured one from the Crystallography Open Database", "slab": {"atoms": 56, "thickness_A": 23.6, "surface_cell": {"a": 7.67, "b": 7.86, "gamma": 75.2}}}, "values": {"surface_energy_J_per_m2": 0.61, "ionisation_energy_eV": 3.5, "electron_affinity_eV": 1.22, "ionisation_energy_hse06_eV": 3.92, "electron_affinity_hse06_eV": 1.04, "gap_at_face_eV": 1.77, "empty_surface_states_below_conduction_bottom_eV": 0.51, "tensile_surface_stress_averaged_over_directions_N_per_m": 0.8, "outer_atoms_move_out_from_slab_middle_A": {"Br": 0.26}}, "ground_state": {"method": "r²SCAN", "program": "dft", "energy_above_hull_meV_per_atom": 0, "magnetic_order": "none"}, "run_times": {"this_property": ["The learned potential PET-OMat, first guess at the structure, which DFT may not use (4 atoms): 10 s on 4 vCPUs (AMD EPYC).", "The learned potential PET-OMat, screening and relaxations of candidate slabs, 3 runs (at most 128 atoms): from 19 s (1 face) to 2.1 min (13 faces) on 16 vCPUs (AMD EPYC), summing to 3.1 min.", "r²SCAN relaxation in a fixed cell, 6 runs (cell with vacuum): from 8 s (16 atoms, 15 k-points, 4 steps) to 43 s (56 atoms, 9 k-points, 5 steps) on 16 vCPUs (AMD EPYC), summing to 2.1 min.", "r²SCAN single point, 8 runs: from 9 s (4 atoms, 162 k-points) to 35 s (24 atoms, 18 k-points, cell with vacuum) on 4 vCPUs (AMD EPYC), summing to 2.4 min.", "r²SCAN single point, 4 runs (cell with vacuum): from 14 s (28 atoms, 18 k-points) to 27 s (56 atoms, 9 k-points) on 16 vCPUs (AMD EPYC), summing to 75 s.", "r²SCAN single point with band energies, 3 runs (cell with vacuum): from 23 s (24 atoms, 18 k-points, bands at 26 k-points) to 64 s (56 atoms, 9 k-points, bands at 20 k-points) on 16 vCPUs (AMD EPYC), summing to 2.0 min.", "r²SCAN single point with band energies, 2 runs (4 atoms, bands at 1 k-point): 4 s (108 k-points) and 4 s (81 k-points) on 4 vCPUs (AMD EPYC).", "HSE06 single point, 4 runs: from 9 s (4 atoms, 108 k-points) to 56 s (40 atoms, 4 k-points, cell with vacuum) on 16 vCPUs (AMD EPYC), summing to 1.9 min.", "Together these used 2.9 vCPU-hours.", "These runs were for 3 cuts of its faces together."]}}